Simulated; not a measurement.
{"material": "amorphous Si₄₄C₃₀H₂₆ at 2.052 g/cm³", "family": "covalent amorphous films", "design": {"base": "Si", "second": "C", "second_percent": 30, "third": "H", "third_percent": 26, "fourth": null, "fourth_percent": 0, "packing": 88}, "nominal_atomic_percent": {"C": 30.0, "H": 26.0, "Si": 44.0}, "method": "One cell of this glass, which learned potentials quenched from the melt and DFT then relaxed. One cell's values scatter about the glass's. Springs hindered gas molecules from forming while it was hot, and where there is Si they also hinder any O from bonding to C or H. The density is an input. So fast a quench leaves far more dangling bonds than a real film has, and the composition may really crystallise or unmix. VASP then calculated the cells in r²SCAN+rVV10 at one k-point, without spin. A cell counts as relaxed if no force is over 0.15 eV/Å. A learned potential proposes how the ions follow a strain or a field, and directions in which it slides are pinned. That can leave one cell's modulus a fifth too high. The moduli are Voigt's averages, an upper bound. Neighbours are counted within 0.4 Å of the sum of their covalent radii but not across four-membered rings, and their means are over the atoms other than hydrogen. The mean bond length averages each kind of bond's median, and leaves out bonds to hydrogen. The formation energy is from the elements' crystals and molecules, whose runs had their own cutoff and k-meshes, with no correction. The electrons' responses are plain r²SCAN's. The spectrum is of independent electrons on a finer mesh, with the empty bands raised by HSE06's shift. The index is at 633 nm, from ε∞ in a finite field, with that spectrum's dispersion. A defect's absorption can pull a cell's index below √ε∞.", "check_against_measurements": {"summary": "Against measurements on deposited films, at their measured densities, this method's mean error, and its root-mean-square error in a change, were: Young's modulus 15% high and 31% (9 cases, and 4 with no value); index 31% high and 76% (10 cases, and 7 with no value); dielectric constant κ 4% low and 23% (13 cases, and 1 with no value). Over amorphous materials of all sorts, they were 1% high and 2% for 50 bond lengths, and 1% high and 13% for 53 coordination numbers. The index did no better than predicting no change. No formation energy or thermal conductivity was compared.", "properties": {"Young's modulus": {"bar": "missed, with an error in a change of 31%, against a bar of 22% and 143% for predicting no change", "least_change_taken_as_resolved": "37%"}, "dielectric constant κ": {"bar": "missed, with an error in a change of 23%, against a bar of 15% and 40% for predicting no change", "least_change_taken_as_resolved": "27%"}, "mean bond length": {"bar": "missed, with an error in a change of 2.7% among films, against a bar of 2% and 22% for predicting no change", "least_change_taken_as_resolved": "4%"}, "mean coordination number": {"bar": "missed, with an error in a change of 13% (15% among films), against a bar of 10% and 69% for predicting no change", "least_change_taken_as_resolved": "17%"}}, "failed": {"refractive index": "an error in a change of 76%, against a bar of 3.5% and 18% for predicting no change"}}, "caution": "Some of these results are doubtful; see the notes after them.", "atoms_in_the_cell": {"C": 37, "H": 32, "Si": 54}, "density_g_per_cm3": 2.052, "youngs_modulus_gpa": 108.651, "mean_coordination": 3.956, "mean_bond_length_angstrom": 1.971, "formation_energy_ev_per_atom": 0.119, "pressure_gpa": -4.653, "bulk_modulus_gpa": 52.93, "shear_modulus_gpa": 46.918, "electronic_dielectric_constant": 5.563, "hse06_gap_between_levels_at_gamma_ev": 1.645, "failures": [], "structure_from_the_learned_potential": {"cubic_cell_side_angstrom": 11.728, "positions_angstrom": {"C": [[8.961, 7.287, 10.552], [7.898, 9.621, 3.992], [4.051, 0.568, 4.55], [4.744, 5.374, 4.194], [8.043, 9.306, 1.067], [8.593, 10.445, 10.045], [5.921, 7.683, 2.617], [10.265, 8.364, 5.517], [9.458, 0.175, 1.789], [1.302, 8.138, 6.441], [11.158, 5.355, 6.698], [7.024, 0.979, 3.388], [9.021, 3.446, 7.696], [11.533, 0.003, 9.96], [8.511, 6.833, 7.57], [10.672, 9.024, 8.498], [9.132, 1.968, 10.527], [9.928, 0.488, 7.86], [3.602, 8.762, 4.214], [6.359, 2.414, 9.374], [11.611, 3.014, 9.066], [10.5, 9.157, 2.845], [10.858, 9.39, 0.036], [7.207, 1.371, 6.364], [5.688, 10.643, 5.544], [11.504, 2.332, 5.995], [6.315, 8.3, 9.143], [8.651, 2.973, 1.56], [5.397, 10.387, 2.293], [9.19, 3.038, 4.711], [5.933, 11.423, 8.692], [6.887, 4.626, 5.758], [7.581, 4.948, 9.883], [6.881, 0.484, 0.208], [8.088, 9.894, 7.055], [9.684, 11.577, 4.933], [6.075, 7.733, 5.865]], "H": [[4.85, 4.844, 9.457], [4.636, 3.048, 5.659], [2.054, 1.206, 8.878], [11.025, 4.507, 1.946], [2.39, 2.675, 6.859], [0.35, 6.583, 4.405], [1.944, 4.487, 7.757], [4.265, 7.026, 10.492], [1.473, 1.929, 11.066], [4.704, 1.697, 7.363], [3.976, 9.374, 10.194], [5.511, 3.858, 11.543], [4.272, 4.978, 7.001], [11.635, 4.41, 4.124], [4.003, 7.358, 7.789], [0.306, 7.039, 1.385], [1.746, 9.416, 2.185], [2.107, 4.881, 3.348], [2.209, 1.593, 2.681], [6.104, 5.971, 7.81], [8.574, 7.016, 3.466], [2.243, 7.055, 2.457], [4.794, 1.355, 1.759], [1.705, 8.94, 9.057], [0.562, 10.371, 4.762], [0.453, 0.393, 2.458], [0.559, 5.72, 9.228], [3.812, 4.336, 1.765], [6.119, 9.985, 11.01], [0.903, 11.416, 0.726], [4.421, 1.003, 10.755], [1.711, 9.929, 10.862]], "Si": [[4.974, 8.344, 10.587], [7.932, 2.812, 3.204], [2.408, 9.225, 5.588], [0.733, 8.928, 7.947], [4.783, 10.605, 7.277], [6.988, 9.41, 5.609], [1.608, 1.887, 5.873], [5.839, 0.865, 10.336], [10.458, 3.272, 1.329], [0.903, 1.557, 9.745], [2.966, 2.004, 3.897], [7.235, 10.044, 8.749], [9.733, 10.143, 1.405], [9.4, 8.519, 7.172], [10.938, 8.039, 1.376], [4.56, 10.484, 4.026], [11.699, 7.062, 5.756], [8.01, 3.122, 6.154], [9.399, 5.417, 10.201], [10.503, 3.306, 10.667], [4.797, 8.712, 1.35], [9.859, 8.952, 10.193], [5.17, 8.244, 7.557], [6.008, 0.68, 4.992], [5.937, 0.415, 1.86], [7.002, 6.284, 6.636], [7.602, 6.862, 9.271], [6.89, 9.291, 2.533], [8.478, 11.483, 3.489], [5.938, 4.104, 10.136], [0.469, 10.608, 11.304], [10.881, 3.995, 5.321], [6.592, 4.713, 3.843], [5.001, 7.343, 4.284], [2.795, 8.425, 2.535], [8.454, 1.476, 0.555], [9.646, 0.333, 9.723], [5.001, 4.47, 5.821], [0.543, 4.649, 8.197], [6.071, 1.374, 7.851], [2.936, 11.589, 6.055], [9.244, 8.354, 3.944], [11.342, 10.952, 8.234], [10.955, 1.231, 2.391], [10.544, 2.27, 7.648], [3.487, 4.33, 3.222], [8.695, 11.674, 6.569], [8.088, 3.113, 9.328], [9.628, 5.315, 7.813], [7.216, 6.425, 2.297], [10.406, 1.562, 4.656], [7.438, 10.476, 11.502], [8.683, 7.518, 0.673], [10.858, 10.011, 4.585]]}}, "structure_relaxed_by_dft": {"cubic_cell_side_angstrom": 11.728, "positions_angstrom": {"C": [[8.953, 7.28, 10.567], [7.875, 9.618, 3.998], [4.058, 0.595, 4.541], [4.733, 5.365, 4.196], [8.04, 9.314, 1.072], [8.596, 10.448, 10.049], [5.912, 7.672, 2.608], [10.266, 8.385, 5.519], [9.459, 0.177, 1.796], [1.296, 8.149, 6.421], [11.149, 5.361, 6.688], [7.024, 0.984, 3.392], [9.022, 3.43, 7.716], [11.525, 0.005, 9.979], [8.518, 6.856, 7.557], [10.663, 9.053, 8.502], [9.114, 1.977, 10.518], [9.936, 0.482, 7.862], [3.59, 8.759, 4.181], [6.328, 2.417, 9.384], [11.63, 3.007, 9.059], [10.499, 9.161, 2.852], [10.863, 9.393, 0.042], [7.203, 1.381, 6.368], [5.668, 10.654, 5.556], [11.516, 2.322, 5.993], [6.316, 8.315, 9.15], [8.664, 2.99, 1.556], [5.395, 10.398, 2.296], [9.193, 3.039, 4.724], [5.928, 11.43, 8.7], [6.898, 4.636, 5.765], [7.56, 4.958, 9.877], [6.875, 0.489, 0.207], [8.073, 9.898, 7.06], [9.668, 11.576, 4.93], [6.063, 7.74, 5.863]], "H": [[4.831, 4.847, 9.439], [4.66, 3.046, 5.673], [2.042, 1.148, 8.816], [11.118, 4.437, 1.939], [2.431, 2.647, 6.844], [0.331, 6.591, 4.378], [1.952, 4.463, 7.705], [4.31, 7.043, 10.531], [1.533, 1.897, 11.036], [4.688, 1.677, 7.334], [3.981, 9.387, 10.182], [5.475, 3.875, 11.553], [4.295, 4.984, 7.035], [11.632, 4.409, 4.114], [3.999, 7.357, 7.818], [0.27, 7.005, 1.389], [1.749, 9.437, 2.16], [2.102, 4.881, 3.325], [2.206, 1.616, 2.655], [6.125, 6.002, 7.83], [8.571, 7.006, 3.509], [2.242, 7.058, 2.426], [4.793, 1.378, 1.77], [1.718, 8.785, 9.065], [0.553, 10.447, 4.776], [0.451, 0.336, 2.498], [0.59, 5.74, 9.196], [3.83, 4.32, 1.768], [6.119, 9.987, 11.009], [0.926, 11.413, 0.741], [4.396, 0.967, 10.781], [1.713, 9.924, 10.844]], "Si": [[4.998, 8.375, 10.598], [7.949, 2.798, 3.208], [2.415, 9.205, 5.562], [0.758, 8.964, 7.949], [4.763, 10.622, 7.306], [6.97, 9.417, 5.622], [1.622, 1.891, 5.85], [5.814, 0.86, 10.341], [10.492, 3.237, 1.319], [0.925, 1.538, 9.722], [2.955, 2.017, 3.883], [7.239, 10.054, 8.753], [9.734, 10.146, 1.402], [9.399, 8.539, 7.18], [10.931, 8.034, 1.377], [4.559, 10.487, 4.025], [11.692, 7.059, 5.744], [8.019, 3.119, 6.173], [9.378, 5.4, 10.204], [10.509, 3.297, 10.665], [4.8, 8.734, 1.342], [9.86, 8.964, 10.194], [5.159, 8.246, 7.567], [6.008, 0.691, 4.998], [5.936, 0.431, 1.86], [7.008, 6.301, 6.634], [7.595, 6.865, 9.253], [6.879, 9.293, 2.531], [8.462, 11.481, 3.496], [5.911, 4.111, 10.144], [0.48, 10.608, 11.314], [10.883, 3.995, 5.32], [6.586, 4.701, 3.859], [4.993, 7.339, 4.283], [2.793, 8.43, 2.499], [8.45, 1.486, 0.557], [9.648, 0.344, 9.737], [5.001, 4.478, 5.836], [0.563, 4.648, 8.178], [6.059, 1.383, 7.849], [2.954, 11.584, 6.054], [9.233, 8.373, 3.958], [11.314, 10.914, 8.27], [10.979, 1.208, 2.406], [10.548, 2.267, 7.656], [3.481, 4.321, 3.22], [8.685, 11.678, 6.571], [8.065, 3.098, 9.337], [9.622, 5.327, 7.833], [7.224, 6.431, 2.29], [10.408, 1.558, 4.661], [7.441, 10.484, 11.501], [8.678, 7.531, 0.676], [10.862, 10.033, 4.571]]}}, "notes_on_the_results": {"known_limit": "A later test found that the cells of amorphous Si₄₄C₃₀H₂₆ at 2.052 g/cm³ (a packing of 88) have partly unmixed. On average, H is 49% of the atoms in a cell's richer half and 9% in the other, where a random mix would give about 33% and 19%. The means over the cells may therefore depend on their size, and needn't be a uniform film's. "}, "run_times": ["melt and quenches on learned NEPs in LAMMPS, and an anneal on PET-MAD-S 1.6, 6 runs (123 to 124 atoms): 3,350 to 3,438 s each on 4 vCPUs (Intel Xeon).", "r²SCAN+rVV10 relaxation in VASP, 4 runs (123 atoms): 397 to 768 s each on 16 vCPUs (AMD EPYC, Intel Xeon).", "r²SCAN response to a field in VASP, with no result: 133 s on 16 vCPUs (AMD EPYC).", "r²SCAN+rVV10 elastic constants in VASP, 4 runs (123 atoms): 1,252 to 1,551 s each on 16 vCPUs (AMD EPYC).", "HSE06 levels in VASP, 2 runs (123 atoms): 97 to 157 s each on 16 vCPUs (AMD EPYC).", "r²SCAN optical spectrum in VASP, 2 runs (123 atoms): 580 to 650 s each on 16 vCPUs (AMD EPYC).", "r²SCAN response to a field in VASP (123 atoms): 977 s on 16 vCPUs (AMD EPYC).", "r²SCAN+rVV10 force constants in VASP (123 atoms): 844 s on 16 vCPUs (AMD EPYC)."]}